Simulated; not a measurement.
{"subject": "AlN with Sb on 2.78% of the N sites (1.3×10²¹ cm⁻³)", "series": ["Dopants on 2.78% of the N sites of AlN (1.3×10²¹ cm⁻³)", "Sb on N in AlN"], "host": {"name": "AlN", "space_group": "P6_3mc", "conventional_vectors_ang": {"a": [3.107, 0.0, 0.0], "b": [-1.554, 2.691, 0.0], "c": [0.0, 0.0, 4.979]}, "about": "Its lattice was relaxed beforehand in our DFT code, with r²SCAN.", "conduction_edge_at": "Γ", "valence_edge_at": "Γ"}, "cell": {"about": "One neutral dopant in a periodic cell with the undoped lattice, so the dopants form an ordered array, all of them substitutional, with no pairs, clusters or compensating defects. It doesn't show whether so much can be dissolved, or how much of it would be active in a real sample. In particular, one neutral dopant can't form a negative DX centre by taking another's electron.", "formula": "Al36N35Sb", "nearest_dopants_apart_ang": 9.3, "vectors_ang": [[4.661, -8.072, 0.0], [-9.321, 0.0, 0.0], [0.0, 0.0, -9.958]]}, "structure": {"method": "r²SCAN in VASP 6.6.1 (our patched build), on a k-mesh of 3×3×3, through Γ, with our own optimiser. PBEsol first relaxed 6 starts with no symmetry in a cell of 72 atoms: the dopant on its site, with its neighbours moved out or in, with a bond broken in either of two ways, and shaken. r²SCAN then relaxed the lowest few there, each with the symmetry that it nearly had, and the best once more with no symmetry and a bond stretched. A form with less symmetry is taken only if it's lower by about 0.03 eV. In r²SCAN, a dopant whose valence differs from the replaced atom's began with a moment, and unless one is given lost it, or was lower without it. A hybrid's own relaxation, which wasn't run, might trap a carrier that this leaves free.", "site": "N site, beside 4 Al", "point_group": "3m", "keeps_the_site's_symmetry": true, "dopant's_move_ang": 0.17, "bonds_ang": ["Al 2.335", "Al 2.335", "Al 2.335", "Al 2.404"], "the_replaced_atom's_bonds_ang": ["Al 1.888", "Al 1.888", "Al 1.888", "Al 1.900"], "atoms_near_the_dopant_ang": ["Sb 0.000 0.000 0.000", "Al 1.852 -1.069 0.939", "Al -1.852 -1.069 0.939", "Al 0.000 2.138 0.939", "Al 0.000 0.000 -2.404", "N 1.632 -0.943 -2.495", "N -1.632 -0.943 -2.495", "N 0.000 1.885 -2.495", "N -3.179 -0.011 0.174", "N 3.179 -0.011 0.174", "N 1.599 -2.748 0.174", "N -1.599 -2.748 0.174", "N -1.580 2.758 0.174", "N 1.580 2.758 0.174", "Al 0.000 0.000 3.191", "N 1.617 -0.934 2.800", "N -1.617 -0.934 2.800", "N 0.000 1.868 2.800", "Al -1.531 2.686 -1.736", "Al 1.531 2.686 -1.736", "Al -3.091 -0.017 -1.736", "Al 3.091 -0.017 -1.736", "Al 1.560 -2.668 -1.736", "Al -1.560 -2.668 -1.736", "Al 0.000 -3.580 0.750", "Al -3.101 1.790 0.750", "Al 3.101 1.790 0.750"]}, "lattice_strain": {"method": "r²SCAN in VASP 6.6.1 (our patched build): the doped cell's stress, less the undoped cell's and corrected for the plane waves' cutoff and the forces left on its atoms, over the host's stiffness. This is the strain that would free the cell, to first order, averaged over the dopant's orientations. It includes the free carriers' own effect. The bands below are at the undoped lattice, and the gap's further change is the undoped host's under this strain, in r²SCAN.", "known_error": "Against measured lattices, for 17 dopants in Si, Ge, diamond, GaAs, GaSb and two oxides, the median error in the strain over the dopants' density was 0.25 Å³, or 9%, with every sign right, which passed our check. In those oxides, Nb's in SrTiO₃ was 1% too large, and Sn's in In₂O₃ 37% too small. It has no layered host.", "mean_linear_strain_percent": 1.116, "by_axis_percent": {"across c": 1.158, "along c": 1.032}, "linear_strain_over_the_dopants'_density_ang3": 8.36, "gap's_further_change_eV": -0.313}, "bands": {"method": "Each method is a self-consistent run in VASP 6.6.1 (our patched build) on the structure above, with a Gaussian smearing of 0.08 eV and no spin–orbit coupling. Our own script unfolds its orbitals by projecting them on the host's Bloch states. A doped cell's band edge is where most of the weight of the host's edge state has gone, so the dopant's own states may lie in the gap beyond it. Where the dopant splits degenerate states, an edge or valley is the mean of those that fold onto one k-point of the cell. Changes are from the same cell with no dopant, and an edge's own shift is against the mean potential at the cores of the host's atoms beyond the dopant's neighbours. A share on an atom is that of the weight within all the atoms' spheres. Carriers count as free where over half of their orbital (or 35%, if that gives a whole number of them) lies on the host's few states nearest the edge, or nearly all on its nearest dozen, and the edge itself holds some. Two filled orbitals that share one such state evenly count as one. The plane waves reach 430 eV, with the PAW files Al_GW, N_GW and Sb_GW. Levels are from the doped cell's valence edge, and their ranges are over the k-points that were run. The dopant's own are the states with over a quarter of their weight on it, within the energies that were looked at.", "known_error": "For 11 isovalent dopants in tetrahedral hosts and In₂O₃, HSE06's change of gap, with the lattice free, always had the measured sign, and a median error of 0.02 eV, or 18% (15 to 34% in the meta-GGAs). It missed our check on the differences between one host's dopants. In our tests on F in ZnO and Al in Si, a cutoff of 620 eV with finer grids moved the meta-GGAs' change of gap, Fermi level and mass by at most 1%. For Al in 54 atoms of Si, a finer k-mesh moved HSE06's by 3%, 1% and under 1%. The array's shape matters. For 147 dopants in two shapes of cell, scaled to one concentration, r²SCAN's change of gap differed by a median of 0.012 eV (28% of it), and for one in ten by over 0.04 eV, or more than its own size.", "HSE06, a screened hybrid": {"k_mesh": "2×2×2, shifted off Γ", "spin": "It was run without spin.", "outcome": "It gives no free carriers.", "undoped_gap_eV": 5.582, "gap_change_eV": 0.074, "conduction_edge": {"shift_eV": -0.096, "weight_kept_percent": 84, "on_the_dopant_percent": 0.9}, "valence_edge": {"shift_eV": -0.17, "weight_kept_percent": 85, "on_the_dopant_percent": 1.6, "split_between": [{"shift_eV": -0.17, "weight_percent": 85}, {"shift_eV": 1.57, "weight_percent": 9}]}, "gap_between_the_cell's_filled_and_empty_bands_at_the_k_points_run_eV": 3.414, "conduction_band_at_the_level_that_one_electron_for_each_dopant_would_reach": {"slope_over_the_undoped_band's": 0.87, "at_each_pair_of_k_points": [0.87, 0.87, 0.86], "with_only_the_seven_nearest_put_down_to_the_array": 0.83, "with_the_array's_own_slowing": 0.57, "weight_kept_percent": 57, "on_the_dopant_percent": 1.7, "mostly_in_its_shell": "d", "on_the_replaced_atom_when_undoped_percent": 0.8}, "impurity_bands_in_the_gap": [{"range_at_its_few_k_points_eV": [1.58, 1.75], "on_the_dopant_percent": 54, "on_its_neighbours_percent": 14, "can_hold_electrons": 2}, {"range_at_its_few_k_points_eV": [1.78, 2.24], "on_the_dopant_percent": 50, "on_its_neighbours_percent": 12, "can_hold_electrons": 4}], "dopant's_own_levels": [{"shell": "p", "range_at_its_few_k_points_eV": [1.58, 1.78], "on_the_dopant_percent": 52}, {"shell": "p", "range_at_its_few_k_points_eV": [2.07, 2.24], "on_the_dopant_percent": 51}], "energies_looked_at_eV": [-1.1, 8.1], "notes": ["The cell's own gap is narrower than that between these edges, since other states lie between them.", "Its k-mesh is too coarse to give a wide band's mean level or filling, and may part one such band into several entries."]}, "r²SCAN, a meta-GGA": {"k_mesh": "6×6×6, shifted off Γ", "spin": "It was run without spin.", "outcome": "It gives no free carriers.", "undoped_gap_eV": 4.882, "gap_change_eV": 0.081, "conduction_edge": {"shift_eV": -0.087, "weight_kept_percent": 84, "on_the_dopant_percent": 0.8}, "valence_edge": {"shift_eV": -0.167, "weight_kept_percent": 84, "on_the_dopant_percent": 1.8, "split_between": [{"shift_eV": -0.167, "weight_percent": 84}, {"shift_eV": 1.408, "weight_percent": 10}]}, "gap_between_the_cell's_filled_and_empty_bands_at_the_k_points_run_eV": 2.877, "impurity_bands_in_the_gap": [{"mean_eV": 1.72, "range_eV": [1.43, 2.09], "filled_percent": 100, "on_the_dopant_percent": 50, "on_its_neighbours_percent": 12, "can_hold_electrons": 6}], "dopant's_own_levels": [{"shell": "p", "lies": "in the gap", "mean_eV": 1.72, "range_eV": [1.43, 2.09], "filled_percent": 100, "on_the_dopant_percent": 50}], "energies_looked_at_eV": [-1.0, 7.4], "notes": ["The cell's own gap is narrower than that between these edges, since other states lie between them."]}, "TASK, a meta-GGA made for band gaps": {"k_mesh": "6×6×6, shifted off Γ", "spin": "It was run without spin.", "outcome": "It gives no free carriers.", "undoped_gap_eV": 5.876, "gap_change_eV": 0.052, "conduction_edge": {"shift_eV": -0.121, "weight_kept_percent": 82, "on_the_dopant_percent": 0.8, "split_between": [{"shift_eV": -0.121, "weight_percent": 82}, {"shift_eV": 1.323, "weight_percent": 8}]}, "valence_edge": {"shift_eV": -0.172, "weight_kept_percent": 84, "on_the_dopant_percent": 1.8, "split_between": [{"shift_eV": -0.172, "weight_percent": 84}, {"shift_eV": 1.501, "weight_percent": 10}]}, "gap_between_the_cell's_filled_and_empty_bands_at_the_k_points_run_eV": 3.718, "impurity_bands_in_the_gap": [{"mean_eV": 1.84, "range_eV": [1.57, 2.21], "filled_percent": 100, "on_the_dopant_percent": 51, "on_its_neighbours_percent": 12, "can_hold_electrons": 6}], "dopant's_own_levels": [{"shell": "p", "lies": "in the gap", "mean_eV": 1.84, "range_eV": [1.57, 2.21], "filled_percent": 100, "on_the_dopant_percent": 51}], "energies_looked_at_eV": [-1.1, 8.5], "notes": ["The cell's own gap is narrower than that between these edges, since other states lie between them."]}, "LAK, a meta-GGA made for gaps and bonding": {"k_mesh": "6×6×6, shifted off Γ", "spin": "It was run without spin.", "outcome": "It gives no free carriers.", "undoped_gap_eV": 5.365, "gap_change_eV": 0.033, "conduction_edge": {"shift_eV": -0.129, "weight_kept_percent": 82, "on_the_dopant_percent": 0.8, "split_between": [{"shift_eV": -0.129, "weight_percent": 82}, {"shift_eV": 1.276, "weight_percent": 8}]}, "valence_edge": {"shift_eV": -0.163, "weight_kept_percent": 85, "on_the_dopant_percent": 1.6, "split_between": [{"shift_eV": -0.163, "weight_percent": 85}, {"shift_eV": 1.497, "weight_percent": 9}]}, "gap_between_the_cell's_filled_and_empty_bands_at_the_k_points_run_eV": 3.239, "impurity_bands_in_the_gap": [{"mean_eV": 1.81, "range_eV": [1.53, 2.16], "filled_percent": 100, "on_the_dopant_percent": 50, "on_its_neighbours_percent": 13, "can_hold_electrons": 6}], "dopant's_own_levels": [{"shell": "p", "lies": "in the gap", "mean_eV": 1.8, "range_eV": [1.53, 2.16], "filled_percent": 100, "on_the_dopant_percent": 50}], "energies_looked_at_eV": [-1.0, 7.9], "notes": ["The cell's own gap is narrower than that between these edges, since other states lie between them."]}, "agreement": "The methods agree on the number of free carriers. At the undoped lattice the gap widens in HSE06, r²SCAN, TASK and LAK."}, "run_times": ["PBEsol relaxation of a doped cell in VASP, 6 runs (72 atoms): 197 to 319 s each on 8 vCPUs (AMD EPYC, Intel Xeon).", "r²SCAN relaxation of a doped cell in VASP (72 atoms): 817 s on 16 vCPUs (AMD EPYC).", "r²SCAN relaxation of a doped cell in VASP (72 atoms): 1,270 s on 32 vCPUs (AMD EPYC).", "r²SCAN stress of the doped cell in VASP (72 atoms): 673 s on 32 vCPUs (AMD EPYC).", "r²SCAN stress of the undoped cell in VASP (72 atoms): 501 s on 32 vCPUs (AMD EPYC).", "r²SCAN bands of the doped cell in VASP (72 atoms): 468 s on 32 vCPUs (AMD EPYC).", "r²SCAN bands of the undoped cell in VASP (72 atoms): 429 s on 32 vCPUs (AMD EPYC).", "TASK bands of the doped cell in VASP (72 atoms): 634 s on 32 vCPUs (AMD EPYC).", "TASK bands of the undoped cell in VASP (72 atoms): 455 s on 32 vCPUs (Intel Xeon).", "LAK bands of the doped cell in VASP (72 atoms): 495 s on 32 vCPUs (Intel Xeon).", "LAK bands of the undoped cell in VASP (72 atoms): 453 s on 32 vCPUs (Intel Xeon).", "HSE06 bands of the doped cell in VASP (72 atoms): 2,802 s on 32 vCPUs (Intel Xeon).", "HSE06 bands of the undoped cell in VASP (72 atoms): 1,860 s on 32 vCPUs (AMD EPYC)."]}